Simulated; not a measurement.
{"formula": "Cs2LiPO4", "space_group": "Cmc2_1", "property": "refractive index and optical absorption", "method": {"name": "r²SCAN by independent particles, moved to HSE06's gap, without excitons, local fields, phonons or spin–orbit coupling", "program": "dft", "known_error": "In our tests on 54 crystals with direct gaps over 1.2 eV, it missed the refractive index measured below the gap by 3% on average, while Abbe numbers were about a quarter too high, and absorption near the edge was often only half the measured."}, "notes": ["The onsets share the error of HSE06's gap. In our tests on 19 crystals other than halides to which it gave over 6 eV, HSE06 missed the measured gap, mostly an edge of absorption, by 0.65 eV on average, and was usually too narrow.", "The remaining notes are on the crystal's structure and ground state.", "The gap in r²SCAN is typically 20 to 30% too narrow, by our tests."], "values": {"refractive_index_at_long_wavelengths": 1.64, "electronic_permittivity": 2.68, "refractive_index_at_589_nm": 1.65, "refractive_index_at_589_nm_by_polarisation": {"along a": 1.66, "along b": 1.65, "along c": 1.65}, "birefringence_at_long_wavelengths": 0.007, "birefringence_at_589_nm": 0.007, "abbe_number": 64, "onset_of_direct_absorption_at_1_per_μm_eV": 7.09, "onset_above_band_gap_eV": 0.8, "onset_of_direct_absorption_at_10_per_μm_eV": 7.32, "direct_absorption_at_589_nm_per_μm": 0, "efficiency_of_an_ideal_solar_cell_0.5_μm_thick_by_direct_absorption_percent": 0.0}, "structure": {"cell": {"a": 5.831, "b": 12.094, "c": 8.043}, "sites": [["Cs", "4a", 0, 0.0746, 0], ["Cs", "4a", 0, 0.3962, 0.1411], ["Li", "4a", 0, 0.209, 0.4114], ["P", "4a", 0, 0.2957, 0.697], ["O", "4a", 0, 0.1705, 0.6522], ["O", "4a", 0, 0.358, 0.5282], ["O", "8b", 0.2177, 0.3253, 0.7976]], "relaxed_in": "r²SCAN", "starting_structure": "a calculated one from the Open Quantum Materials Database"}, "ground_state": {"method": "r²SCAN", "program": "dft", "energy_above_hull_meV_per_atom": 0, "magnetic_order": "none"}, "notes_on_the_results": {"notes": ["Every transition is moved up by 0.92 eV, which makes the least direct gap 6.30 eV, as in HSE06. That is also its band gap, to within 0.02 eV.", "The transition across r²SCAN's least direct gap, at Γ, is weak: its Kane energy 2|p|²/m is 0.02 eV, as a mean over polarisations (0.05 along a, 0.00 along b and 0.00 along c). The first transition at that point whose mean Kane energy is 1 eV or more lies 1.41 eV higher.", "Direct absorption that is under 1 per μm, but can still matter in a thick piece, begins at the least direct gap of 6.30 eV.", "Some polarisation reaches 1 per μm at 7.07 eV, and at 7.15 eV all of them do, a spread of 0.09 eV. By axis, it is first reached at 7.15 eV along a, 7.15 eV along b and 7.07 eV along c.", "Up to 13 eV, the mean ε₂, smoothed, has peaks of 2.2 at 8.8 eV, 2.3 at 9.5 eV and 2.3 at 12.4 eV."]}, "run_times": {"this_property": ["HSE06 single point (16 atoms, 32 k-points): 13 s on 16 vCPUs (AMD EPYC).", "r²SCAN single point with independent-particle optics, 2 runs (16 atoms, 72 k-points): 26 s (1 k-point for the optics, 35 empty bands) and 3.4 min (57 empty bands) on 4 vCPUs (AMD EPYC).", "Together these used 19 vCPU-minutes."]}}